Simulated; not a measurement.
{"step": "Mo(CO)6* → Mo(CO)5* + CO*", "covered_by": "O*, 20 in the cell, or 11.4 a nm²", "face": "Mo(110)", "about": "Part of a network of reactions for the thermal atomic layer deposition of Mo on itself. The slab was cut from the crystal at rev-vdW-DF2's lattice (a = 3.149 Å), and is 6.7 Å thick, with its lowest 50% of atoms held. In rev-vdW-DF2's tests of this slab with Cl, CO and an adatom, a finer k-mesh than the energies' moved an energy of adsorption by up to 0.03 eV (1.5%), a wider cell (where the site was the same) by 0.02 eV (0.8%), and more held layers by 0.02 eV (0.9%), where the percentages are of those energies' mean size. ", "method": "Plane-wave PAW DFT in our DFT code. rev-vdW-DF2 made the structures and vibrations, from starts that learned potentials proposed, and r²SCAN+rVV10, optB88-vdW and RPBE are single points on those structures. optB88-vdW is close kin to rev-vdW-DF2, so their agreement shows little. RPBE has no dispersion, so it binds large fragments too weakly, to the slab and to each other. A star marks what is adsorbed. Energies are electronic, with no zero-point energy unless they say so. PET-MAD ran with D3 dispersion. The slab is Mo100, with its lowest 50 atoms held, in a cell of 1.75 nm² by 25 Å, with a dipole correction. Its k-mesh is 2×2 shifted for structures and 3×3 for energies, which are extrapolated from a Gaussian smearing of 0.2 eV. Each energy had a search for lower electronic states. rev-vdW-DF2's also tested for a magnet, and the other methods have spin only where it found one. In a bond or a structure the slab's atoms are marked (s) and the layer's (l), and z is from the slab's highest atom under the layer alone. Atoms count as bonded within 1.22 times the sum of their covalent radii plus 0.1 Å, and hollows of different stacking aren't told apart. Wavenumbers are with the slab held still, so by the reduced mass the stretch of a bond to one of its atoms is too low, by up to about half where that atom is much the lighter. The layer is held still too, so the stretch of a heavy atom's bond to one of its light atoms can be several times too low. The layer's copies are spectators, and whatever the equation names is added to them. Every structure has that same count, which stay whole on the slab but are arranged anew, and its energy is taken against the layer alone, as its own search arranged it, which needn't be the lowest way. What is added can squeeze the spectators into the rest of a small cell, which can cost more than on a wide face at this coverage. Only a metal atom that is added, bare or in a complex, may bond to spectators, and not if one of its ligands is their like. Any other bond to one counts as another species, and so as another step. Whether such a layer would form, or last at a process's temperature, isn't tested here. Each reactant and product is at its lowest found, in a cell of its own with the whole layer. But Mo(CO)6* was sought by landing the free molecule, so a lower form may lie behind a barrier. A path may pass through such a form, and the values still count from the given one.", "the_layer_alone_in_rev-vdW-DF2": {"copies_by_their_bonds": {"O to 3 Mo": 16, "O to 4 Mo": 4}}, "search": "The learned potential PET-MAD began 18 scans and 40 guesses with the bonds half made, tried tops in 64 further arrangements of the spectators, and refined the lowest. DFT tried 2 of its lowest paths, and a lower one may exist. Moves between sites, of the spectators too, are taken to be faster than the step.", "known_errors": ["Against 15 barriers of small molecules on Ru, Rh, Ir and NiAl, derived from measurements (three are those of functionals that match molecular beams, one of them RPBE), the mean absolute error was 0.41 eV (46% of the mean size) in rev-vdW-DF2, 0.50 (55%) in r²SCAN+rVV10, 0.35 (39%) in optB88-vdW and 0.16 (18%) in RPBE. On average rev-vdW-DF2 put the 7 from the gas 0.56 eV (77%) too low, the 5 splittings on the surface 0.29 eV (31%) too low and the 3 recombinations 0.28 eV (22%) too high. In rev-vdW-DF2, 29 differences between them of over 0.2 eV (0.87 on average) were 58% off, and 86% had the right sign. So rev-vdW-DF2 missed our pass mark (0.2 eV and 25%, with differences under 50% off and 85% right in sign). RPBE met it. Trends between faces are barely tested. No measured case had a halogen, a precursor or a large ligand, or was on Mo or a silicide.", "In all 26 whole reactions that were checked against tabulated enthalpies (of metal halides, carbonyls and RuO₄), all four methods put the way from the gaseous precursor to the film too far uphill, by a mean 1.6 to 1.9 eV a molecule (47% to 57% of the mean size). Their spread doesn't show this error, and how it's shared among the steps is unknown.", "That check is of clean faces. Among spectators only two values were checked, water's binding among O on Ru and CO's barrier to burning among O on Rh (with 0.44 of a layer, against the measured 0.5), and the mean absolute error was 0.18 eV (20% of the mean size) in rev-vdW-DF2, 0.33 (37%) in r²SCAN+rVV10, 0.18 (21%) in optB88-vdW and 0.27 (30%) in RPBE. These are too few for a pass.", "A lower arrangement may exist. A fragment that is no step's reactant has seldom had such a start.", "Of 161 random states and tops on covered faces, a search twice as long from another seed found one lower by over 0.1 eV for 29 (18%), by 1.12 eV at most, and only a higher one for 25. It found one for 1 of the 2 that had none.", "In 14 random cases with no spin in the narrower cells, VASP's r²SCAN+rVV10 gave the saddles' heights over their two ends within 0.008 eV of this program's on average (1.0% of their mean size), and 0.04 eV at worst."], "outcome": "The top is a saddle that was converged on DFT's forces, with a negative curvature along its mode. DFT relaxations from its two sides gave the structures before and after it. Those could stop at 0.05 eV/Å, so either may be a shelf and no true minimum.", "top_above_the_reactants_eV": {"covered": {"rev-vdW-DF2": 0.54, "r²SCAN+rVV10": 0.59, "optB88-vdW": 0.51, "RPBE": 0.55, "range": "0.08 eV, 15% of their mean size (0.08 eV without RPBE)"}, "clean": {"rev-vdW-DF2": 0.08, "r²SCAN+rVV10": 0.11, "optB88-vdW": 0.03, "RPBE": -0.08}}, "top_above_the_free_molecule_eV": {"covered": {"rev-vdW-DF2": -0.69, "r²SCAN+rVV10": -1.16, "optB88-vdW": -0.49, "RPBE": 2.24, "range": "3.40 eV, 297% of their mean size (0.67 eV without RPBE)", "signs": "differ, but only by RPBE's"}, "clean": {"rev-vdW-DF2": -4.61, "r²SCAN+rVV10": -5.15, "optB88-vdW": -4.38, "RPBE": -2.14}}, "rise_of_the_top_from_the_clean_face_eV": {"rev-vdW-DF2": 3.92, "r²SCAN+rVV10": 3.99, "optB88-vdW": 3.88, "RPBE": 4.37, "range": "0.49 eV, 12% of their mean size (0.11 eV without RPBE)", "signs": "agree"}, "entrance": "PET-MAD pressed the molecule through the layer onto the slab and lifted it off in several ways, and DFT relaxed only the highest point of the lowest one or two, with the height of its centre held and springs that keep its bonds from stretching far, which can raise it. A point whose layer then moved by over 0.8 Å is passed over, so the easiest way in may be lower. It lay 2.1 Å from the slab, and at -0.22 eV against the free molecule in rev-vdW-DF2. So no clear barrier over the gas was seen, but the potential may hide one further in.", "rates": {"about": "By transition-state theory, at kT/h over the highest in free energy of the top and the two sides, with no tunnelling, diffusion or count of equivalent paths. Where two fragments meet, a constant is per site, and is to be multiplied by both coverages. The adsorbate's atoms vibrate harmonically on a rigid slab, with imaginary modes and those under 50 cm⁻¹ raised to that, which understates the entropy of what is loosely bound. They leave out the layer's own vibrations and the entropy of its arrangements. The products apart have no energy here, so no rise to them is counted.", "°C": [200, 300, 400], "forward": {"rev-vdW-DF2_zero_point_change_to_the_top_eV": 0.0, "rev-vdW-DF2_prefactor_over_the_top_at_300_°C_per_s": "2.7e+12", "log10_rate_constant_per_s": {"rev-vdW-DF2": [6.6, 7.7, 8.4], "r²SCAN+rVV10": [6.1, 7.2, 8.0], "optB88-vdW": [6.9, 7.9, 8.6], "RPBE": [6.6, 7.6, 8.3], "range": [0.8, 0.7, 0.6], "range_without_RPBE": [0.8, 0.7, 0.6]}}, "from_the_gas": {"about": "Of an ideal gas that is trapped at every collision, and then either leaves or takes this step, on 15 sites a nm². It assumes a free way to where the path begins, which may be a ready hole in the layer, so the real chance may be orders of magnitude lower.", "collisions_per_site_and_s_at_10_Pa": [5000.0, 4500.0, 4200.0], "log10_chance_per_collision_if_the_way_in_is_free": {"rev-vdW-DF2": [-0.4, -1.4, -2.2], "r²SCAN+rVV10": [0.0, 0.0, 0.0], "optB88-vdW": [-2.2, -3.0, -3.6], "RPBE": [-31.2, -27.0, -24.0], "range": [31.2, 27.0, 24.0], "range_without_RPBE": [2.2, 3.0, 3.6]}}}, "in_rev-vdW-DF2": {"apart": {"Mo(CO)6*": "Mo to 3 Mo; C to 4 Mo; O to 2 Mo; C to 3 Mo; O to 3 Mo", "CO*": "C to 4 Mo; O to 2 Mo"}, "along_the_path": {"before": {"eV_against_the_top_on_the_structures_mesh": -0.56, "parting_Mo1–C12_Å": 2.25, "bonded": "Mo to 3 Mo; C to 3 Mo; O to 1 Mo; C to 1 Mo; C to 4 Mo; O to 2 Mo"}, "top": {"eV_against_the_top_on_the_structures_mesh": 0.0, "parting_Mo1–C12_Å": 3.0, "bonded": "Mo to 4 Mo; C to 3 Mo; O to 1 Mo; C to 4 Mo; O to 2 Mo; Mo to a spectator's O"}, "after": {"eV_against_the_top_on_the_structures_mesh": -0.34, "parting_Mo1–C12_Å": 3.95, "bonded": "Mo to 3 Mo; C to 3 Mo; O to 1 Mo; C to 4 Mo; O to 2 Mo; Mo to a spectator's O"}}, "at_the_top": {"bonds_to_the_slab_Å": {"Mo1–Mo(s)": [2.95, 3.0, 3.35, 3.4], "C4–Mo(s)": [2.17, 2.31, 2.41], "O5–Mo(s)": [2.15], "C12–Mo(s)": [2.02, 2.03, 2.31, 2.38], "O13–Mo(s)": [2.14, 2.18]}, "own_bonds_Å": {"Mo1–C2": 2.0, "C2–O3": 1.15, "Mo1–C4": 2.25, "C4–O5": 1.27, "Mo1–C6": 2.14, "C6–O7": 1.15, "Mo1–C8": 2.0, "C8–O9": 1.15, "Mo1–C10": 2.01, "C10–O11": 1.15, "C12–O13": 1.31}, "bader_charge_e": -1.43, "bader_charges_e": {"Mo1": 1.34, "C2": 0.85, "O3": -1.06, "C4": 0.14, "O5": -1.06, "C6": 0.89, "O7": -1.07, "C8": 0.91, "O9": -1.07, "C10": 0.92, "O11": -1.06, "C12": -0.13, "O13": -1.03}, "work_function_eV": {"the_layer_alone": 6.07, "with_it": 5.99}, "wavenumbers_cm-1": "52i 43 51 57 75 77 89 101 105 115 138 234 245 262 305 315 336 359 378 392 405 411 418 425 436 453 458 483 490 518 540 560 642 1243 1307 1974 1977 2006 2045", "to_the_nearest_spectators_Å": ["Mo1–O(l) 2.40", "O13–O(l) 2.56", "C4–O(l) 2.68"], "structure_Å": "Mo1 0.00 0.00 2.44; C2 -1.48 0.99 3.36; O3 -2.33 1.53 3.91; C4 0.39 -2.04 1.58; O5 0.39 -3.22 2.04; C6 0.75 1.98 2.73; O7 1.04 2.97 3.25; C8 1.22 -0.36 3.99; O9 1.92 -0.57 4.87; C10 -1.14 -1.37 3.38; O11 -1.78 -2.12 3.96; C12 -2.55 -0.26 0.88; O13 -3.62 -0.56 1.58; Mo(s) -1.06 -1.29 -0.05; Mo(s) -1.94 1.49 0.08; Mo(s) 1.70 -1.44 -0.05; Mo(s) 0.79 1.10 -0.18; Mo(s) -0.17 -3.83 0.05; Mo(s) -3.71 -2.05 -0.02; Mo(s) -4.63 0.55 0.06; O(l) 2.03 0.23 1.17; O(l) -6.11 -0.18 1.19; O(l) 3.01 -2.44 1.12"}}, "notes": ["Where a top lies below the reactants or the products, the barrier is only the rise to the higher of those.", "In RPBE the reactant lies above the free molecule at this structure, so barriers and rates from that state mean little there."], "run_times": ["a search for a fragment's layers with the learned potential PET-MAD (137 atoms): 3,365 s on 16 vCPUs (AMD EPYC).", "anneals by molecular dynamics, and relaxations with a learned potential, and not DFT (120 atoms): 127 s on one shared H100.", "relaxations with a learned potential, and not DFT (120 atoms): 2 s on one shared H100.", "rev-vdW-DF2 relaxation of a slab in our DFT code, 5 runs (120 atoms): 97 to 294 s each on 16 vCPUs (AMD EPYC).", "rev-vdW-DF2 single point on a slab in our DFT code, with a search for lower electronic states, 3 runs (120 atoms): 42 to 709 s each on 16 vCPUs (AMD EPYC).", "a search for a fragment's poses with the learned potential PET-MAD (113 atoms): 598 s on 16 vCPUs (AMD EPYC).", "a search for a step's saddles with the learned potential PET-MAD, 2 runs (113 to 133 atoms): 1,809 to 1,903 s each on 16 vCPUs (AMD EPYC).", "a search for a fragment's poses among spectators with the learned potential PET-MAD (133 atoms): 786 s on 16 vCPUs (AMD EPYC).", "rev-vdW-DF2 search for a saddle and its ends in our DFT code, with the learned potential PET-MAD choosing the steps (133 atoms): 2,591 s on 16 vCPUs (AMD EPYC).", "r²SCAN+rVV10 single point on a slab in our DFT code, with a search for lower electronic states, 2 runs (120 to 133 atoms): 326 to 542 s each on 16 vCPUs (AMD EPYC).", "optB88-vdW single point on a slab in our DFT code, with a search for lower electronic states, 2 runs (120 to 133 atoms): 104 to 171 s each on 16 vCPUs (AMD EPYC).", "RPBE single point on a slab in our DFT code, with a search for lower electronic states, 2 runs (120 to 133 atoms): 114 to 133 s each on 16 vCPUs (AMD EPYC).", "a run of our DFT code that needed more memory (133 atoms): 399 s on 16 vCPUs (AMD EPYC).", "rev-vdW-DF2 single point on a slab in our DFT code, with a search for lower electronic states (133 atoms): 387 s on 32 vCPUs (AMD EPYC).", "rev-vdW-DF2 force constants of an adsorbate by finite differences in our DFT code, 3 runs (133 atoms): 1,050 to 1,491 s each on 16 vCPUs (AMD EPYC)."]}